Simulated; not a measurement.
{"formula": "Sr2PdAg3Zn4", "space_group": "P-4m2", "property": "relaxed structure and formation energy", "method": {"name": "r²SCAN", "program": "dft", "known_error": "On alloys and other crystals with few anions or none in our tests, it missed measured formation enthalpies by 0.05 eV per atom and volumes by 1.5% on average. Its competing phases and elements may have used any of our builds. Put on one zero, their energies agreed within 0.13 meV per atom in nine of ten, but about one magnetic run in fifty ended in another state."}, "notes": ["A learned potential took the relaxation's first steps, and DFT finished it. No distortion of lower symmetry was looked for, except any that an order of spins or orbitals brings, so the crystal may be unstable against one.", "The hull is built from a list of measured and predicted phases of these elements, in the same method. Most of those were relaxed by a learned potential and then loosely by DFT, which in a few left the potential's cell as it was.", "In our tests the cohesive energies of 22 transition metals missed by 0.4 eV per atom on average, and a compound carries its elements' errors in proportion.", "The states at the Fermi level are averaged over about 0.1 eV.", "A label such as Ag1 counts that element's sites, in the structure's order.", "Our list of phases has no other structure of this formula, so none was compared."], "structure": {"cell": {"a": 4.539, "c": 10.277}, "sites": [["Sr", "2g", 0, 0.5, 0.2429], ["Pd", "1a", 0, 0, 0], ["Ag", "1b", 0.5, 0.5, 0], ["Ag", "2g", 0, 0.5, 0.6289], ["Zn", "1c", 0.5, 0.5, 0.5], ["Zn", "1d", 0, 0, 0.5], ["Zn", "2g", 0, 0.5, 0.8815]], "relaxed_in": "r²SCAN", "before_relaxation": {"source": "a calculated one from the Alexandria database", "space_group": "P-4m2", "cell": {"a": 4.556, "c": 10.56}, "sites": [["Sr", "2g", 0, 0.5, 0.2413], ["Pd", "1a", 0, 0, 0], ["Ag", "1b", 0.5, 0.5, 0], ["Ag", "2g", 0, 0.5, 0.6324], ["Zn", "1c", 0.5, 0.5, 0.5], ["Zn", "1d", 0, 0, 0.5], ["Zn", "2g", 0, 0.5, 0.8797]]}}, "values": {"formation_energy_eV_per_atom": -0.287, "energy_above_hull_meV_per_atom": 57, "cohesive_energy_eV_per_atom": 2.51, "band_gap_eV": 0.0, "states_at_fermi_level_per_eV_per_atom": 0.44, "unenhanced_sommerfeld_coefficient_mJ_per_K2_per_mol_of_atoms": 1.04, "density_g_per_cm3": 6.8, "volume_Å3_per_atom": 21.18, "magnetic_order": "none", "dimensions_of_bonding": 3, "is_polar": false, "nearest_neighbours_Å": {"Ag–Zn": 2.58, "Pd–Zn": 2.58, "Sr–Pd": 3.37}, "neighbours": {"Sr": "2 Pd at 3.37 Å, 6 Ag (2 at 3.37 and 4 at 3.47 Å) and 8 Zn (4 at 3.46 and 4 at 3.48 Å)", "Pd": "4 Zn at 2.58 Å, 4 Ag at 3.21 Å and 4 Sr at 3.37 Å", "Ag1": "4 Zn at 2.58 Å, 4 Pd at 3.21 Å and 4 Sr at 3.37 Å", "Ag2": "5 Zn (1 at 2.60 and 4 at 2.63 Å) and 4 Sr at 3.47 Å", "Zn1 and Zn2": "4 Ag at 2.63 Å, 4 Zn at 3.21 Å and 4 Sr at 3.48 Å", "Zn3": "2 Pd at 2.58 Å, 3 Ag (2 at 2.58 and 1 at 2.60 Å) and 4 Sr at 3.46 Å"}, "lowest_mixture_of_other_formulas": [{"formula": "SrAg2", "space_group": "Imma", "share_of_atoms": 0.307, "formation_energy_eV_per_atom": -0.287, "structure_is_from": "the Materials Project"}, {"formula": "SrPd2Zn3", "space_group": "P6/mmm", "share_of_atoms": 0.3, "formation_energy_eV_per_atom": -0.561, "structure_is_by_analogy": true}, {"formula": "Sr4Zn51", "space_group": "R-3", "share_of_atoms": 0.218, "formation_energy_eV_per_atom": -0.219, "structure_is_from": "the Materials Project"}, {"formula": "Sr2Ag6Zn3", "space_group": "R-3c", "share_of_atoms": 0.175, "formation_energy_eV_per_atom": -0.226, "structure_is_by_analogy": true}], "energy_above_that_mixture_meV_per_atom": 57}, "notes_on_the_results": {"notes": ["The formation energy is relative to fcc Sr (ferromagnetic in r²SCAN, unlike the real metal; the moments lower that metal by about 8 meV per Sr atom), fcc Pd (ferromagnetic in r²SCAN, unlike the real metal; the moments lower that metal by about 10 meV per Pd atom), fcc Ag and hcp Zn.", "No lower state came from starting with parallel spins."]}, "run_times": {"relaxation_and_ground_state": ["The learned potential PET-MAD, first guess at the structure, which DFT may not use (10 atoms): 14 s on 4 vCPUs (Intel Xeon).", "r²SCAN single point, 5 runs (10 atoms): from 7 s (144 k-points, light settings) to 16 s (432 k-points) on 4 vCPUs (AMD EPYC), summing to 58 s.", "r²SCAN relaxation (10 atoms, 192 k-points, 5 steps): 10 s on 16 vCPUs (AMD EPYC).", "r²SCAN single point with band energies (10 atoms, 216 k-points, bands at 121 k-points): 10 s on 16 vCPUs (AMD EPYC).", "Together these used 10 vCPU-minutes."]}}